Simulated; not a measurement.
{"series": "Ions by the loss of X from BCl2X, in the gas", "what_changes": "the ligand X", "about": "These values are gathered from the members' own records, and the series may have further members that aren't given here. A pair of members is compared in the methods that have both. The methods disagree on it if two put it in opposite orders, each by more than any stated margin, and it's otherwise too close to tell if one is within that margin. Signs are counted likewise. A percentage is null where the mean size is within the margin. Agreement between methods doesn't show that they're right.", "quantities": [{"quantity": "the threshold at 0 K of dissociative attachment, with the electron on what is lost, in eV", "methods_and_checks": ["A threshold is the least energy that an electron has to bring for the parts at rest, with no barrier or resonance calculated, and a negative one means that the step gives out energy. Single points in PySCF, in a triple-zeta basis with diffuse functions (quadruple zeta for CCSD(T)), on ωB97X-D3(BJ) structures, with a shared spin–orbit shift and, unless the value is vertical, zero-point energy. A member may never have been made. Each ion has the lowest form that any start reached. Other isomers weren't searched for, and may lie lower. Thresholds of attachment aren't checked against measurements."], "members": [{"member": "e⁻ + BCpCl2 → BCl2 + Cp⁻ (X = Cp)", "ωB97M-V": 1.91, "PBE0-D3(BJ)": 1.78, "r²SCAN-D4": 1.62, "B2GP-PLYP-D3(BJ)": 1.81, "CCSD(T)": 1.88}, {"member": "e⁻ + B(allyl)Cl2 → BCl2 + allyl⁻ (X = allyl, allyl)", "ωB97M-V": 3.4, "PBE0-D3(BJ)": 3.24, "r²SCAN-D4": 3.03, "B2GP-PLYP-D3(BJ)": 3.3, "CCSD(T)": 3.35}, {"member": "e⁻ + BHCl2 → BCl2 + H⁻ (X = H)", "ωB97M-V": 3.75, "PBE0-D3(BJ)": 3.69, "r²SCAN-D4": 3.53, "B2GP-PLYP-D3(BJ)": 3.87, "CCSD(T)": 3.74}, {"member": "e⁻ + BMeCl2 → BCl2 + CH3⁻ (X = Me)", "ωB97M-V": 4.56, "PBE0-D3(BJ)": 4.48, "r²SCAN-D4": 4.3, "B2GP-PLYP-D3(BJ)": 4.49, "CCSD(T)": 4.44}, {"member": "e⁻ + BEtCl2 → BCl2 + C2H5⁻ (X = Et)", "ωB97M-V": 4.71, "PBE0-D3(BJ)": 4.63, "r²SCAN-D4": 4.44, "B2GP-PLYP-D3(BJ)": 4.65, "CCSD(T)": 4.6}, {"member": "e⁻ + B(iPr)Cl2 → BCl2 + iPr⁻ (X = iPr, isopropyl)", "ωB97M-V": 4.58, "PBE0-D3(BJ)": 4.44, "r²SCAN-D4": 4.22, "B2GP-PLYP-D3(BJ)": 4.5, "CCSD(T)": 4.47}, {"member": "e⁻ + B(tBu)Cl2 → BCl2 + tBu⁻ (X = tBu, tert-butyl)", "ωB97M-V": 4.33, "PBE0-D3(BJ)": 4.14, "r²SCAN-D4": 3.89, "B2GP-PLYP-D3(BJ)": 4.21, "CCSD(T)": 4.19}, {"member": "e⁻ + B(CH2tBu)Cl2 → BCl2 + CH2tBu⁻ (X = CH2tBu, neopentyl)", "ωB97M-V": 4.37, "PBE0-D3(BJ)": 4.28, "r²SCAN-D4": 4.05, "B2GP-PLYP-D3(BJ)": 4.3, "CCSD(T)": 4.25}, {"member": "e⁻ + B(CH2SiMe3)Cl2 → BCl2 + CH2SiMe3⁻ (X = CH2SiMe3, trimethylsilylmethyl)", "ωB97M-V": 3.87, "PBE0-D3(BJ)": 3.82, "r²SCAN-D4": 3.61, "B2GP-PLYP-D3(BJ)": 3.81, "CCSD(T)": 3.73}, {"member": "e⁻ + B(CH2Ph)Cl2 → BCl2 + CH2Ph⁻ (X = CH2Ph, benzyl)", "ωB97M-V": 3.17, "PBE0-D3(BJ)": 2.99, "r²SCAN-D4": 2.76, "B2GP-PLYP-D3(BJ)": 3.08, "CCSD(T)": 3.07}, {"member": "e⁻ + B(CF3)Cl2 → BCl2 + CF3⁻ (X = CF3, trifluoromethyl)", "ωB97M-V": 2.58, "PBE0-D3(BJ)": 2.58, "r²SCAN-D4": 2.42, "B2GP-PLYP-D3(BJ)": 2.54, "CCSD(T)": 2.54}, {"member": "e⁻ + B(vinyl)Cl2 → BCl2 + C2H3⁻ (X = vinyl, vinyl)", "ωB97M-V": 4.36, "PBE0-D3(BJ)": 4.33, "r²SCAN-D4": 4.16, "B2GP-PLYP-D3(BJ)": 4.36, "CCSD(T)": 4.3}, {"member": "e⁻ + BPhCl2 → BCl2 + Ph⁻ (X = Ph)", "ωB97M-V": 4.06, "PBE0-D3(BJ)": 4.05, "r²SCAN-D4": 3.87, "B2GP-PLYP-D3(BJ)": 4.07, "CCSD(T)": 4.01}, {"member": "e⁻ + B(SiH3)Cl2 → BCl2 + SiH3⁻ (X = SiH3, silyl)", "ωB97M-V": 2.3, "PBE0-D3(BJ)": 2.22, "r²SCAN-D4": 2.08, "B2GP-PLYP-D3(BJ)": 2.37, "CCSD(T)": 2.29}, {"member": "e⁻ + B(SiMe3)Cl2 → BCl2 + SiMe3⁻ (X = SiMe3, trimethylsilyl)", "ωB97M-V": 3.03, "PBE0-D3(BJ)": 2.98, "r²SCAN-D4": 2.83, "B2GP-PLYP-D3(BJ)": 3.03, "CCSD(T)": 2.95}, {"member": "e⁻ + B(SiCl3)Cl2 → BCl2 + SiCl3⁻ (X = SiCl3, trichlorosilyl)", "ωB97M-V": 0.8, "PBE0-D3(BJ)": 0.8, "r²SCAN-D4": 0.71, "B2GP-PLYP-D3(BJ)": 0.86, "CCSD(T)": 0.86}, {"member": "e⁻ + B(GeH3)Cl2 → BCl2 + GeH3⁻ (X = GeH3, germyl)", "ωB97M-V": 1.86, "PBE0-D3(BJ)": 1.8, "r²SCAN-D4": 1.63, "B2GP-PLYP-D3(BJ)": 1.94, "CCSD(T)": 1.87}, {"member": "e⁻ + BFCl2 → BCl2 + F⁻ (X = F)", "ωB97M-V": 3.83, "PBE0-D3(BJ)": 3.69, "r²SCAN-D4": 3.63, "B2GP-PLYP-D3(BJ)": 3.68, "CCSD(T)": 3.75}, {"member": "e⁻ + BCl3 → BCl2 + Cl⁻ (X = Cl)", "ωB97M-V": 1.58, "PBE0-D3(BJ)": 1.49, "r²SCAN-D4": 1.37, "B2GP-PLYP-D3(BJ)": 1.5, "CCSD(T)": 1.52}, {"member": "e⁻ + BCl2Br → BCl2 + Br⁻ (X = Br)", "ωB97M-V": 1.05, "PBE0-D3(BJ)": 0.97, "r²SCAN-D4": 0.84, "B2GP-PLYP-D3(BJ)": 0.98, "CCSD(T)": 0.97}, {"member": "e⁻ + BCl2I → BCl2 + I⁻ (X = I)", "ωB97M-V": 0.49, "PBE0-D3(BJ)": 0.44, "r²SCAN-D4": 0.29, "B2GP-PLYP-D3(BJ)": 0.47, "CCSD(T)": 0.42}, {"member": "e⁻ + BCl2(NCO) → BCl2 + NCO⁻ (X = NCO, isocyanato)", "ωB97M-V": 2.26, "PBE0-D3(BJ)": 2.21, "r²SCAN-D4": 2.1, "B2GP-PLYP-D3(BJ)": 2.16, "CCSD(T)": 2.09}, {"member": "e⁻ + BCl2(NH2) → BCl2 + NH2⁻ (X = NH2, amido)", "ωB97M-V": 5.2, "PBE0-D3(BJ)": 5.11, "r²SCAN-D4": 4.92, "B2GP-PLYP-D3(BJ)": 5.08, "CCSD(T)": 5.03}, {"member": "e⁻ + BCl2(NHMe) → BCl2 + NHMe⁻ (X = NHMe, methylamido)", "ωB97M-V": 5.29, "PBE0-D3(BJ)": 5.18, "r²SCAN-D4": 4.98, "B2GP-PLYP-D3(BJ)": 5.21, "CCSD(T)": 5.17}, {"member": "e⁻ + BCl2(NHtBu) → BCl2 + NHtBu⁻ (X = NHtBu, tert-butylamido)", "ωB97M-V": 4.91, "PBE0-D3(BJ)": 4.8, "r²SCAN-D4": 4.54, "B2GP-PLYP-D3(BJ)": 4.82, "CCSD(T)": 4.76}, {"member": "e⁻ + BCl2(NMe2) → BCl2 + NMe2⁻ (X = NMe2, dimethylamido)", "ωB97M-V": 4.96, "PBE0-D3(BJ)": 4.79, "r²SCAN-D4": 4.55, "B2GP-PLYP-D3(BJ)": 4.88, "CCSD(T)": 4.89}, {"member": "e⁻ + BCl2(NEtMe) → BCl2 + NEtMe⁻ (X = NEtMe, ethylmethylamido)", "ωB97M-V": 4.83, "PBE0-D3(BJ)": 4.67, "r²SCAN-D4": 4.42, "B2GP-PLYP-D3(BJ)": 4.75, "CCSD(T)": 4.76}, {"member": "e⁻ + BCl2(NEt2) → BCl2 + NEt2⁻ (X = NEt2, diethylamido)", "ωB97M-V": 4.76, "PBE0-D3(BJ)": 4.59, "r²SCAN-D4": 4.34, "B2GP-PLYP-D3(BJ)": 4.68, "CCSD(T)": 4.68}, {"member": "e⁻ + BCl2(NiPr2) → BCl2 + NiPr2⁻ (X = NiPr2, diisopropylamido)", "ωB97M-V": 4.56, "PBE0-D3(BJ)": 4.41, "r²SCAN-D4": 4.13, "B2GP-PLYP-D3(BJ)": 4.47}, {"member": "e⁻ + BCl2(NC4H8) → BCl2 + NC4H8⁻ (X = NC4H8, pyrrolidino)", "ωB97M-V": 4.97, "PBE0-D3(BJ)": 4.8, "r²SCAN-D4": 4.54, "B2GP-PLYP-D3(BJ)": 4.86, "CCSD(T)": 4.82}, {"member": "e⁻ + BCl2(NSi2H6) → BCl2 + NSi2H6⁻ (X = NSi2H6, disilylamido)", "ωB97M-V": 2.93, "PBE0-D3(BJ)": 2.8, "r²SCAN-D4": 2.56, "B2GP-PLYP-D3(BJ)": 2.91, "CCSD(T)": 2.84}, {"member": "e⁻ + BCl2(hmds) → BCl2 + hmds⁻ (X = hmds, bis(trimethylsilyl)amido)", "ωB97M-V": 3.12, "PBE0-D3(BJ)": 3.02, "r²SCAN-D4": 2.77, "B2GP-PLYP-D3(BJ)": 3.04}, {"member": "e⁻ + BCl2(OH) → BCl2 + OH⁻ (X = OH, hydroxo)", "ωB97M-V": 4.66, "PBE0-D3(BJ)": 4.55, "r²SCAN-D4": 4.42, "B2GP-PLYP-D3(BJ)": 4.5, "CCSD(T)": 4.52}, {"member": "e⁻ + BCl2(OMe) → BCl2 + OCH3⁻ (X = OMe, methoxo)", "ωB97M-V": 4.39, "PBE0-D3(BJ)": 4.2, "r²SCAN-D4": 4.05, "B2GP-PLYP-D3(BJ)": 4.3, "CCSD(T)": 4.32}, {"member": "e⁻ + BCl2(OEt) → BCl2 + OEt⁻ (X = OEt, ethoxo)", "ωB97M-V": 4.3, "PBE0-D3(BJ)": 4.1, "r²SCAN-D4": 3.93, "B2GP-PLYP-D3(BJ)": 4.2, "CCSD(T)": 4.21}, {"member": "e⁻ + BCl2(OiPr) → BCl2 + OiPr⁻ (X = OiPr, isopropoxo)", "ωB97M-V": 4.24, "PBE0-D3(BJ)": 4.05, "r²SCAN-D4": 3.87, "B2GP-PLYP-D3(BJ)": 4.13, "CCSD(T)": 4.14}, {"member": "e⁻ + BCl2(OtBu) → BCl2 + OtBu⁻ (X = OtBu, tert-butoxo)", "ωB97M-V": 4.11, "PBE0-D3(BJ)": 3.94, "r²SCAN-D4": 3.75, "B2GP-PLYP-D3(BJ)": 4.01, "CCSD(T)": 3.99}, {"member": "e⁻ + BCl2(OPh) → BCl2 + OPh⁻ (X = OPh, phenoxo)", "ωB97M-V": 2.8, "PBE0-D3(BJ)": 2.58, "r²SCAN-D4": 2.42, "B2GP-PLYP-D3(BJ)": 2.69, "CCSD(T)": 2.72}, {"member": "e⁻ + BCl2(OSiH3) → BCl2 + SiH3O⁻ (X = OSiH3, siloxo)", "ωB97M-V": 3.29, "PBE0-D3(BJ)": 3.14, "r²SCAN-D4": 2.97, "B2GP-PLYP-D3(BJ)": 3.22, "CCSD(T)": 3.19}, {"member": "e⁻ + BCl2(OSiMe3) → BCl2 + OSiMe3⁻ (X = OSiMe3, trimethylsiloxo)", "ωB97M-V": 3.68, "PBE0-D3(BJ)": 3.56, "r²SCAN-D4": 3.37, "B2GP-PLYP-D3(BJ)": 3.57, "CCSD(T)": 3.51}, {"member": "e⁻ + BCl2(SMe) → BCl2 + SMe⁻ (X = SMe, methanethiolato)", "ωB97M-V": 2.69, "PBE0-D3(BJ)": 2.66, "r²SCAN-D4": 2.52, "B2GP-PLYP-D3(BJ)": 2.66, "CCSD(T)": 2.63}, {"member": "e⁻ + BCl2(StBu) → BCl2 + StBu⁻ (X = StBu, tert-butanethiolato)", "ωB97M-V": 2.42, "PBE0-D3(BJ)": 2.41, "r²SCAN-D4": 2.24, "B2GP-PLYP-D3(BJ)": 2.4, "CCSD(T)": 2.34}, {"member": "e⁻ + BCl2(O2CH) → BCl2 + O2CH⁻ (X = O2CH, formato)", "ωB97M-V": 2.21, "PBE0-D3(BJ)": 2.02, "r²SCAN-D4": 1.9, "B2GP-PLYP-D3(BJ)": 2.09, "CCSD(T)": 2.13}, {"member": "e⁻ + BCl2(acac) → BCl2 + acac⁻ (X = acac, acetylacetonato)", "ωB97M-V": 3.12, "PBE0-D3(BJ)": 2.95, "r²SCAN-D4": 2.78, "B2GP-PLYP-D3(BJ)": 2.97, "CCSD(T)": 2.99}, {"member": "e⁻ + BCl2(hfac) → BCl2 + hfac⁻ (X = hfac, hexafluoroacetylacetonato)", "ωB97M-V": 1.56, "PBE0-D3(BJ)": 1.41, "r²SCAN-D4": 1.24, "B2GP-PLYP-D3(BJ)": 1.41}, {"member": "e⁻ + BCl2(Me-amd) → BCl2 + Me-amd⁻ (X = Me-amd, N,N'-dimethylacetamidinato)", "ωB97M-V": 3.73, "PBE0-D3(BJ)": 3.68, "r²SCAN-D4": 3.36, "B2GP-PLYP-D3(BJ)": 3.63, "CCSD(T)": 3.6}, {"member": "e⁻ + BCl2(iPr-amd) → BCl2 + iPr-amd⁻ (X = iPr-amd, N,N'-diisopropylacetamidinato)", "ωB97M-V": 3.61, "PBE0-D3(BJ)": 3.54, "r²SCAN-D4": 3.2, "B2GP-PLYP-D3(BJ)": 3.49}, {"member": "e⁻ + BCl2(dmae) → BCl2 + dmae⁻ (X = dmae, 2-dimethylaminoethoxo)", "ωB97M-V": 4.71, "PBE0-D3(BJ)": 4.49, "r²SCAN-D4": 4.24, "B2GP-PLYP-D3(BJ)": 4.59, "CCSD(T)": 4.67}, {"member": "e⁻ + BCl2(dmp) → BCl2 + dmp⁻ (X = dmp, 3-dimethylaminopropyl)", "ωB97M-V": 5.47, "PBE0-D3(BJ)": 5.36, "r²SCAN-D4": 5.06, "B2GP-PLYP-D3(BJ)": 5.4, "CCSD(T)": 5.42}], "agreement": {"margin": 0.05, "all methods": {"on_each_member's_sign": {"agree": 49, "disagree": 0}, "on_each_pair's_order": {"agree": 1120, "disagree": 12, "too_close_to_tell": 44}}, "PBE0-D3(BJ) against ωB97M-V": {"on_each_member's_sign": {"agree": 49, "disagree": 0}, "on_each_pair's_order": {"agree": 1133, "disagree": 1, "too_close_to_tell": 42}, "mean_difference": -0.112, "mean_absolute_difference_as_percent_of_the_mean_size": 3.2, "mean_absolute_difference_in_changes_between_members_as_percent_of_their_mean_size": 4.9}, "r²SCAN-D4 against ωB97M-V": {"on_each_member's_sign": {"agree": 49, "disagree": 0}, "on_each_pair's_order": {"agree": 1132, "disagree": 5, "too_close_to_tell": 39}, "mean_difference": -0.304, "mean_absolute_difference_as_percent_of_the_mean_size": 8.6, "mean_absolute_difference_in_changes_between_members_as_percent_of_their_mean_size": 7.5}, "B2GP-PLYP-D3(BJ) against ωB97M-V": {"on_each_member's_sign": {"agree": 49, "disagree": 0}, "on_each_pair's_order": {"agree": 1137, "disagree": 3, "too_close_to_tell": 36}, "mean_difference": -0.07, "mean_absolute_difference_as_percent_of_the_mean_size": 2.4, "mean_absolute_difference_in_changes_between_members_as_percent_of_their_mean_size": 4.4}, "CCSD(T) against ωB97M-V": {"on_each_member's_sign": {"agree": 45, "disagree": 0}, "on_each_pair's_order": {"agree": 960, "disagree": 0, "too_close_to_tell": 30}, "mean_difference": -0.0867, "mean_absolute_difference_as_percent_of_the_mean_size": 2.5, "mean_absolute_difference_in_changes_between_members_as_percent_of_their_mean_size": 3.8}}}, {"quantity": "the threshold at 0 K of dissociative ionisation, in eV", "methods_and_checks": ["A threshold is the least energy that an electron has to bring for the parts at rest, with no barrier or resonance calculated, and a negative one means that the step gives out energy. Single points in PySCF, in a triple-zeta basis with diffuse functions (quadruple zeta for CCSD(T)), on ωB97X-D3(BJ) structures, with a shared spin–orbit shift and, unless the value is vertical, zero-point energy. A member may never have been made. Each ion has the lowest form that any start reached. Other isomers weren't searched for, and may lie lower. The check that follows covers only the members that are marked as within it. On 16 measured thresholds of dissociative ionisation (of halomethanes, three hydrides and three carbonyls), ωB97M-V is off by a mean of 0.25 eV (2.1%), which passes the limit of 3% that was set beforehand, as do its trends."], "members": [{"member": "e⁻ + BCpCl2 → BCl2⁺ + Cp + 2 e⁻ (X = Cp)", "ωB97M-V": 10.89, "PBE0-D3(BJ)": 10.96, "r²SCAN-D4": 10.79, "B2GP-PLYP-D3(BJ)": 10.95, "CCSD(T)": 11.03}, {"member": "e⁻ + B(allyl)Cl2 → BCl2⁺ + allyl + 2 e⁻ (X = allyl, allyl)", "ωB97M-V": 11.09, "PBE0-D3(BJ)": 11.08, "r²SCAN-D4": 10.85, "B2GP-PLYP-D3(BJ)": 11.07, "CCSD(T)": 11.16}, {"member": "e⁻ + BHCl2 → BCl2⁺ + H + 2 e⁻ (X = H)", "ωB97M-V": 11.72, "PBE0-D3(BJ)": 11.71, "r²SCAN-D4": 11.69, "B2GP-PLYP-D3(BJ)": 11.68, "CCSD(T)": 11.8}, {"member": "e⁻ + BMeCl2 → BCl2⁺ + CH3 + 2 e⁻ (X = Me)", "ωB97M-V": 11.82, "PBE0-D3(BJ)": 11.85, "r²SCAN-D4": 11.65, "B2GP-PLYP-D3(BJ)": 11.74, "CCSD(T)": 11.84}, {"member": "e⁻ + BEtCl2 → BCl2⁺ + C2H5 + 2 e⁻ (X = Et)", "ωB97M-V": 11.67, "PBE0-D3(BJ)": 11.68, "r²SCAN-D4": 11.48, "B2GP-PLYP-D3(BJ)": 11.61, "CCSD(T)": 11.72}, {"member": "e⁻ + B(iPr)Cl2 → BCl2⁺ + iPr + 2 e⁻ (X = iPr, isopropyl)", "ωB97M-V": 11.49, "PBE0-D3(BJ)": 11.48, "r²SCAN-D4": 11.28, "B2GP-PLYP-D3(BJ)": 11.45, "CCSD(T)": 11.59}, {"member": "e⁻ + B(tBu)Cl2 → BCl2⁺ + tBu + 2 e⁻ (X = tBu, tert-butyl)", "ωB97M-V": 11.4, "PBE0-D3(BJ)": 11.34, "r²SCAN-D4": 11.14, "B2GP-PLYP-D3(BJ)": 11.37, "CCSD(T)": 11.52}, {"member": "e⁻ + B(CH2tBu)Cl2 → BCl2⁺ + CH2tBu + 2 e⁻ (X = CH2tBu, neopentyl)", "ωB97M-V": 11.69, "PBE0-D3(BJ)": 11.69, "r²SCAN-D4": 11.49, "B2GP-PLYP-D3(BJ)": 11.63, "CCSD(T)": 11.74}, {"member": "e⁻ + B(CH2SiMe3)Cl2 → BCl2⁺ + CH2SiMe3 + 2 e⁻ (X = CH2SiMe3, trimethylsilylmethyl)", "ωB97M-V": 11.95, "PBE0-D3(BJ)": 11.98, "r²SCAN-D4": 11.78, "B2GP-PLYP-D3(BJ)": 11.9, "CCSD(T)": 11.98}, {"member": "e⁻ + B(CH2Ph)Cl2 → BCl2⁺ + CH2Ph + 2 e⁻ (X = CH2Ph, benzyl)", "note": "In the reference determinant of B2GP-PLYP-D3(BJ), CH2Ph is a mixture of spins (⟨S²⟩ is 0.95, against 0.75 for a pure doublet), which makes B2GP-PLYP-D3(BJ) less sure.", "ωB97M-V": 11.24, "PBE0-D3(BJ)": 11.25, "r²SCAN-D4": 11.03, "B2GP-PLYP-D3(BJ)": 11.35, "CCSD(T)": 11.32}, {"member": "e⁻ + B(CF3)Cl2 → BCl2⁺ + CF3 + 2 e⁻ (X = CF3, trifluoromethyl)", "ωB97M-V": 11.61, "PBE0-D3(BJ)": 11.52, "r²SCAN-D4": 11.41, "B2GP-PLYP-D3(BJ)": 11.5, "CCSD(T)": 11.65}, {"member": "e⁻ + B(vinyl)Cl2 → BCl2⁺ + C2H3 + 2 e⁻ (X = vinyl, vinyl)", "ωB97M-V": 12.26, "PBE0-D3(BJ)": 12.3, "r²SCAN-D4": 12.1, "B2GP-PLYP-D3(BJ)": 12.27, "CCSD(T)": 12.31}, {"member": "e⁻ + BPhCl2 → BCl2⁺ + Ph + 2 e⁻ (X = Ph)", "ωB97M-V": 12.39, "PBE0-D3(BJ)": 12.41, "r²SCAN-D4": 12.21, "B2GP-PLYP-D3(BJ)": 12.43, "CCSD(T)": 12.47}, {"member": "e⁻ + B(SiH3)Cl2 → BCl2⁺ + SiH3 + 2 e⁻ (X = SiH3, silyl)", "ωB97M-V": 10.95, "PBE0-D3(BJ)": 10.98, "r²SCAN-D4": 10.83, "B2GP-PLYP-D3(BJ)": 10.92, "CCSD(T)": 11.01}, {"member": "e⁻ + B(SiMe3)Cl2 → BCl2⁺ + SiMe3 + 2 e⁻ (X = SiMe3, trimethylsilyl)", "ωB97M-V": 11.15, "PBE0-D3(BJ)": 11.14, "r²SCAN-D4": 10.99, "B2GP-PLYP-D3(BJ)": 11.1, "CCSD(T)": 11.21}, {"member": "e⁻ + B(SiCl3)Cl2 → BCl2⁺ + SiCl3 + 2 e⁻ (X = SiCl3, trichlorosilyl)", "ωB97M-V": 11.02, "PBE0-D3(BJ)": 11.04, "r²SCAN-D4": 10.88, "B2GP-PLYP-D3(BJ)": 11.0, "CCSD(T)": 11.11}, {"member": "e⁻ + B(GeH3)Cl2 → BCl2⁺ + GeH3 + 2 e⁻ (X = GeH3, germyl)", "ωB97M-V": 10.7, "PBE0-D3(BJ)": 10.81, "r²SCAN-D4": 10.69, "B2GP-PLYP-D3(BJ)": 10.77, "CCSD(T)": 10.83}, {"member": "e⁻ + BFCl2 → BCl2⁺ + F + 2 e⁻ (X = F)", "ωB97M-V": 14.37, "PBE0-D3(BJ)": 14.35, "r²SCAN-D4": 14.4, "B2GP-PLYP-D3(BJ)": 14.33, "CCSD(T)": 14.43}, {"member": "e⁻ + BCl3 → BCl2⁺ + Cl + 2 e⁻ (X = Cl)", "ωB97M-V": 12.37, "PBE0-D3(BJ)": 12.46, "r²SCAN-D4": 12.42, "B2GP-PLYP-D3(BJ)": 12.31, "CCSD(T)": 12.39}, {"member": "e⁻ + BCl2Br → BCl2⁺ + Br + 2 e⁻ (X = Br)", "ωB97M-V": 11.49, "PBE0-D3(BJ)": 11.67, "r²SCAN-D4": 11.65, "B2GP-PLYP-D3(BJ)": 11.52, "CCSD(T)": 11.58}, {"member": "e⁻ + BCl2I → BCl2⁺ + I + 2 e⁻ (X = I)", "ωB97M-V": 10.61, "PBE0-D3(BJ)": 10.85, "r²SCAN-D4": 10.77, "B2GP-PLYP-D3(BJ)": 10.69, "CCSD(T)": 10.7}, {"member": "e⁻ + BCl2(NCO) → BCl2⁺ + NCO + 2 e⁻ (X = NCO, isocyanato)", "ωB97M-V": 12.95, "PBE0-D3(BJ)": 13.06, "r²SCAN-D4": 12.93, "B2GP-PLYP-D3(BJ)": 13.06, "CCSD(T)": 13.02}, {"member": "e⁻ + BCl2(NH2) → BCl2⁺ + NH2 + 2 e⁻ (X = NH2, amido)", "ωB97M-V": 13.07, "PBE0-D3(BJ)": 13.09, "r²SCAN-D4": 12.93, "B2GP-PLYP-D3(BJ)": 13.02, "CCSD(T)": 13.09}, {"member": "e⁻ + BCl2(NHMe) → BCl2⁺ + NHMe + 2 e⁻ (X = NHMe, methylamido)", "ωB97M-V": 12.88, "PBE0-D3(BJ)": 12.89, "r²SCAN-D4": 12.71, "B2GP-PLYP-D3(BJ)": 12.87, "CCSD(T)": 12.95}, {"member": "e⁻ + BCl2(NHtBu) → BCl2⁺ + NHtBu + 2 e⁻ (X = NHtBu, tert-butylamido)", "ωB97M-V": 12.85, "PBE0-D3(BJ)": 12.85, "r²SCAN-D4": 12.66, "B2GP-PLYP-D3(BJ)": 12.84, "CCSD(T)": 12.92}, {"member": "e⁻ + BCl2(NMe2) → BCl2⁺ + NMe2 + 2 e⁻ (X = NMe2, dimethylamido)", "ωB97M-V": 12.63, "PBE0-D3(BJ)": 12.63, "r²SCAN-D4": 12.44, "B2GP-PLYP-D3(BJ)": 12.65, "CCSD(T)": 12.74}, {"member": "e⁻ + BCl2(NEtMe) → BCl2⁺ + NEtMe + 2 e⁻ (X = NEtMe, ethylmethylamido)", "ωB97M-V": 12.6, "PBE0-D3(BJ)": 12.6, "r²SCAN-D4": 12.41, "B2GP-PLYP-D3(BJ)": 12.62, "CCSD(T)": 12.73}, {"member": "e⁻ + BCl2(NEt2) → BCl2⁺ + NEt2 + 2 e⁻ (X = NEt2, diethylamido)", "ωB97M-V": 12.62, "PBE0-D3(BJ)": 12.61, "r²SCAN-D4": 12.42, "B2GP-PLYP-D3(BJ)": 12.65, "CCSD(T)": 12.76}, {"member": "e⁻ + BCl2(NiPr2) → BCl2⁺ + NiPr2 + 2 e⁻ (X = NiPr2, diisopropylamido)", "ωB97M-V": 12.5, "PBE0-D3(BJ)": 12.48, "r²SCAN-D4": 12.26, "B2GP-PLYP-D3(BJ)": 12.51}, {"member": "e⁻ + BCl2(NC4H8) → BCl2⁺ + NC4H8 + 2 e⁻ (X = NC4H8, pyrrolidino)", "ωB97M-V": 12.67, "PBE0-D3(BJ)": 12.66, "r²SCAN-D4": 12.47, "B2GP-PLYP-D3(BJ)": 12.7, "CCSD(T)": 12.78}, {"member": "e⁻ + BCl2(NSi2H6) → BCl2⁺ + NSi2H6 + 2 e⁻ (X = NSi2H6, disilylamido)", "ωB97M-V": 13.11, "PBE0-D3(BJ)": 13.1, "r²SCAN-D4": 12.89, "B2GP-PLYP-D3(BJ)": 13.16, "CCSD(T)": 13.22}, {"member": "e⁻ + BCl2(hmds) → BCl2⁺ + hmds + 2 e⁻ (X = hmds, bis(trimethylsilyl)amido)", "ωB97M-V": 12.93, "PBE0-D3(BJ)": 12.91, "r²SCAN-D4": 12.69, "B2GP-PLYP-D3(BJ)": 12.96}, {"member": "e⁻ + BCl2(OH) → BCl2⁺ + OH + 2 e⁻ (X = OH, hydroxo)", "ωB97M-V": 13.57, "PBE0-D3(BJ)": 13.57, "r²SCAN-D4": 13.51, "B2GP-PLYP-D3(BJ)": 13.54, "CCSD(T)": 13.64}, {"member": "e⁻ + BCl2(OMe) → BCl2⁺ + OCH3 + 2 e⁻ (X = OMe, methoxo)", "ωB97M-V": 13.06, "PBE0-D3(BJ)": 13.01, "r²SCAN-D4": 12.92, "B2GP-PLYP-D3(BJ)": 13.1, "CCSD(T)": 13.21}, {"member": "e⁻ + BCl2(OEt) → BCl2⁺ + OEt + 2 e⁻ (X = OEt, ethoxo)", "note": "OEt keeps 1 imaginary mode, of up to 64i cm⁻¹, which pushing the atoms that way didn't remove.", "ωB97M-V": 13.05, "PBE0-D3(BJ)": 13.01, "r²SCAN-D4": 12.91, "B2GP-PLYP-D3(BJ)": 13.11, "CCSD(T)": 13.21}, {"member": "e⁻ + BCl2(OiPr) → BCl2⁺ + OiPr + 2 e⁻ (X = OiPr, isopropoxo)", "ωB97M-V": 13.16, "PBE0-D3(BJ)": 13.12, "r²SCAN-D4": 13.02, "B2GP-PLYP-D3(BJ)": 13.21, "CCSD(T)": 13.31}, {"member": "e⁻ + BCl2(OtBu) → BCl2⁺ + OtBu + 2 e⁻ (X = OtBu, tert-butoxo)", "ωB97M-V": 13.09, "PBE0-D3(BJ)": 13.04, "r²SCAN-D4": 12.94, "B2GP-PLYP-D3(BJ)": 13.14, "CCSD(T)": 13.22}, {"member": "e⁻ + BCl2(OPh) → BCl2⁺ + OPh + 2 e⁻ (X = OPh, phenoxo)", "note": "In the reference determinant of B2GP-PLYP-D3(BJ), OPh is a mixture of spins (⟨S²⟩ is 0.97, against 0.75 for a pure doublet), which makes B2GP-PLYP-D3(BJ) less sure.", "ωB97M-V": 12.2, "PBE0-D3(BJ)": 12.18, "r²SCAN-D4": 12.06, "B2GP-PLYP-D3(BJ)": 12.39, "CCSD(T)": 12.34}, {"member": "e⁻ + BCl2(OSiH3) → BCl2⁺ + SiH3O + 2 e⁻ (X = OSiH3, siloxo)", "ωB97M-V": 13.66, "PBE0-D3(BJ)": 13.63, "r²SCAN-D4": 13.53, "B2GP-PLYP-D3(BJ)": 13.73, "CCSD(T)": 13.8}, {"member": "e⁻ + BCl2(OSiMe3) → BCl2⁺ + OSiMe3 + 2 e⁻ (X = OSiMe3, trimethylsiloxo)", "ωB97M-V": 13.77, "PBE0-D3(BJ)": 13.74, "r²SCAN-D4": 13.62, "B2GP-PLYP-D3(BJ)": 13.83, "CCSD(T)": 13.9}, {"member": "e⁻ + BCl2(SMe) → BCl2⁺ + SMe + 2 e⁻ (X = SMe, methanethiolato)", "ωB97M-V": 11.69, "PBE0-D3(BJ)": 11.79, "r²SCAN-D4": 11.7, "B2GP-PLYP-D3(BJ)": 11.69, "CCSD(T)": 11.78}, {"member": "e⁻ + BCl2(StBu) → BCl2⁺ + StBu + 2 e⁻ (X = StBu, tert-butanethiolato)", "ωB97M-V": 11.67, "PBE0-D3(BJ)": 11.77, "r²SCAN-D4": 11.67, "B2GP-PLYP-D3(BJ)": 11.67, "CCSD(T)": 11.75}, {"member": "e⁻ + BCl2(O2CH) → BCl2⁺ + O2CH + 2 e⁻ (X = O2CH, formato)", "ωB97M-V": 12.91, "PBE0-D3(BJ)": 12.79, "r²SCAN-D4": 12.58, "B2GP-PLYP-D3(BJ)": 13.0, "CCSD(T)": 13.05}, {"member": "e⁻ + BCl2(acac) → BCl2⁺ + acac + 2 e⁻ (X = acac, acetylacetonato)", "ωB97M-V": 13.04, "PBE0-D3(BJ)": 13.08, "r²SCAN-D4": 12.97, "B2GP-PLYP-D3(BJ)": 13.08, "CCSD(T)": 13.08}, {"member": "e⁻ + BCl2(hfac) → BCl2⁺ + hfac + 2 e⁻ (X = hfac, hexafluoroacetylacetonato)", "ωB97M-V": 12.77, "PBE0-D3(BJ)": 12.84, "r²SCAN-D4": 12.74, "B2GP-PLYP-D3(BJ)": 12.88}, {"member": "e⁻ + BCl2(Me-amd) → BCl2⁺ + Me-amd + 2 e⁻ (X = Me-amd, N,N'-dimethylacetamidinato)", "ωB97M-V": 12.61, "PBE0-D3(BJ)": 12.69, "r²SCAN-D4": 12.41, "B2GP-PLYP-D3(BJ)": 12.71, "CCSD(T)": 12.69}, {"member": "e⁻ + BCl2(iPr-amd) → BCl2⁺ + iPr-amd + 2 e⁻ (X = iPr-amd, N,N'-diisopropylacetamidinato)", "ωB97M-V": 12.71, "PBE0-D3(BJ)": 12.76, "r²SCAN-D4": 12.47, "B2GP-PLYP-D3(BJ)": 12.78}, {"member": "e⁻ + BCl2(dmae) → BCl2⁺ + dmae + 2 e⁻ (X = dmae, 2-dimethylaminoethoxo)", "ωB97M-V": 13.65, "PBE0-D3(BJ)": 13.49, "r²SCAN-D4": 13.23, "B2GP-PLYP-D3(BJ)": 13.71, "CCSD(T)": 13.86}, {"member": "e⁻ + BCl2(dmp) → BCl2⁺ + dmp + 2 e⁻ (X = dmp, 3-dimethylaminopropyl)", "ωB97M-V": 12.71, "PBE0-D3(BJ)": 12.68, "r²SCAN-D4": 12.41, "B2GP-PLYP-D3(BJ)": 12.65, "CCSD(T)": 12.83}], "agreement": {"margin": 0.05, "all methods": {"on_each_member's_sign": {"agree": 49, "disagree": 0}, "on_each_pair's_order": {"agree": 1068, "disagree": 21, "too_close_to_tell": 87}}, "PBE0-D3(BJ) against ωB97M-V": {"on_each_member's_sign": {"agree": 49, "disagree": 0}, "on_each_pair's_order": {"agree": 1105, "disagree": 3, "too_close_to_tell": 68}, "mean_difference": 0.0124, "mean_absolute_difference_as_percent_of_the_mean_size": 0.4, "mean_absolute_difference_in_changes_between_members_as_percent_of_their_mean_size": 7.1}, "r²SCAN-D4 against ωB97M-V": {"on_each_member's_sign": {"agree": 49, "disagree": 0}, "on_each_pair's_order": {"agree": 1082, "disagree": 10, "too_close_to_tell": 84}, "mean_difference": -0.142, "mean_absolute_difference_as_percent_of_the_mean_size": 1.3, "mean_absolute_difference_in_changes_between_members_as_percent_of_their_mean_size": 11.7}, "B2GP-PLYP-D3(BJ) against ωB97M-V": {"on_each_member's_sign": {"agree": 49, "disagree": 0}, "on_each_pair's_order": {"agree": 1108, "disagree": 3, "too_close_to_tell": 65}, "mean_difference": 0.0171, "mean_absolute_difference_as_percent_of_the_mean_size": 0.4, "mean_absolute_difference_in_changes_between_members_as_percent_of_their_mean_size": 6.7}, "CCSD(T) against ωB97M-V": {"on_each_member's_sign": {"agree": 45, "disagree": 0}, "on_each_pair's_order": {"agree": 940, "disagree": 0, "too_close_to_tell": 50}, "mean_difference": 0.0927, "mean_absolute_difference_as_percent_of_the_mean_size": 0.8, "mean_absolute_difference_in_changes_between_members_as_percent_of_their_mean_size": 4.6}}}, {"quantity": "the threshold at 0 K of dissociative attachment, with the electron on what remains, in eV", "methods_and_checks": ["A threshold is the least energy that an electron has to bring for the parts at rest, with no barrier or resonance calculated, and a negative one means that the step gives out energy. Single points in PySCF, in a triple-zeta basis with diffuse functions (quadruple zeta for CCSD(T)), on ωB97X-D3(BJ) structures, with a shared spin–orbit shift and, unless the value is vertical, zero-point energy. A member may never have been made. Each ion has the lowest form that any start reached. Other isomers weren't searched for, and may lie lower. Thresholds of attachment aren't checked against measurements."], "members": [{"member": "e⁻ + BCpCl2 → BCl2⁻ + Cp (X = Cp)", "ωB97M-V": 2.26, "PBE0-D3(BJ)": 2.35, "r²SCAN-D4": 2.22, "B2GP-PLYP-D3(BJ)": 2.42, "CCSD(T)": 2.26}, {"member": "e⁻ + B(allyl)Cl2 → BCl2⁻ + allyl (X = allyl, allyl)", "ωB97M-V": 2.46, "PBE0-D3(BJ)": 2.47, "r²SCAN-D4": 2.28, "B2GP-PLYP-D3(BJ)": 2.55, "CCSD(T)": 2.39}, {"member": "e⁻ + BHCl2 → BCl2⁻ + H (X = H)", "ωB97M-V": 3.08, "PBE0-D3(BJ)": 3.11, "r²SCAN-D4": 3.12, "B2GP-PLYP-D3(BJ)": 3.16, "CCSD(T)": 3.02}, {"member": "e⁻ + BMeCl2 → BCl2⁻ + CH3 (X = Me)", "ωB97M-V": 3.19, "PBE0-D3(BJ)": 3.25, "r²SCAN-D4": 3.08, "B2GP-PLYP-D3(BJ)": 3.21, "CCSD(T)": 3.06}, {"member": "e⁻ + BEtCl2 → BCl2⁻ + C2H5 (X = Et)", "ωB97M-V": 3.04, "PBE0-D3(BJ)": 3.08, "r²SCAN-D4": 2.91, "B2GP-PLYP-D3(BJ)": 3.08, "CCSD(T)": 2.95}, {"member": "e⁻ + B(iPr)Cl2 → BCl2⁻ + iPr (X = iPr, isopropyl)", "ωB97M-V": 2.86, "PBE0-D3(BJ)": 2.87, "r²SCAN-D4": 2.71, "B2GP-PLYP-D3(BJ)": 2.93, "CCSD(T)": 2.81}, {"member": "e⁻ + B(tBu)Cl2 → BCl2⁻ + tBu (X = tBu, tert-butyl)", "ωB97M-V": 2.77, "PBE0-D3(BJ)": 2.73, "r²SCAN-D4": 2.58, "B2GP-PLYP-D3(BJ)": 2.84, "CCSD(T)": 2.75}, {"member": "e⁻ + B(CH2tBu)Cl2 → BCl2⁻ + CH2tBu (X = CH2tBu, neopentyl)", "ωB97M-V": 3.06, "PBE0-D3(BJ)": 3.08, "r²SCAN-D4": 2.92, "B2GP-PLYP-D3(BJ)": 3.11, "CCSD(T)": 2.97}, {"member": "e⁻ + B(CH2SiMe3)Cl2 → BCl2⁻ + CH2SiMe3 (X = CH2SiMe3, trimethylsilylmethyl)", "ωB97M-V": 3.31, "PBE0-D3(BJ)": 3.38, "r²SCAN-D4": 3.21, "B2GP-PLYP-D3(BJ)": 3.37, "CCSD(T)": 3.2}, {"member": "e⁻ + B(CH2Ph)Cl2 → BCl2⁻ + CH2Ph (X = CH2Ph, benzyl)", "note": "In the reference determinant of B2GP-PLYP-D3(BJ), CH2Ph is a mixture of spins (⟨S²⟩ is 0.95, against 0.75 for a pure doublet), which makes B2GP-PLYP-D3(BJ) less sure.", "ωB97M-V": 2.61, "PBE0-D3(BJ)": 2.64, "r²SCAN-D4": 2.46, "B2GP-PLYP-D3(BJ)": 2.83, "CCSD(T)": 2.55}, {"member": "e⁻ + B(CF3)Cl2 → BCl2⁻ + CF3 (X = CF3, trifluoromethyl)", "ωB97M-V": 2.98, "PBE0-D3(BJ)": 2.92, "r²SCAN-D4": 2.84, "B2GP-PLYP-D3(BJ)": 2.97, "CCSD(T)": 2.88}, {"member": "e⁻ + B(vinyl)Cl2 → BCl2⁻ + C2H3 (X = vinyl, vinyl)", "ωB97M-V": 3.63, "PBE0-D3(BJ)": 3.69, "r²SCAN-D4": 3.53, "B2GP-PLYP-D3(BJ)": 3.74, "CCSD(T)": 3.53}, {"member": "e⁻ + BPhCl2 → BCl2⁻ + Ph (X = Ph)", "ωB97M-V": 3.76, "PBE0-D3(BJ)": 3.8, "r²SCAN-D4": 3.64, "B2GP-PLYP-D3(BJ)": 3.91, "CCSD(T)": 3.69}, {"member": "e⁻ + B(SiH3)Cl2 → BCl2⁻ + SiH3 (X = SiH3, silyl)", "ωB97M-V": 2.32, "PBE0-D3(BJ)": 2.37, "r²SCAN-D4": 2.26, "B2GP-PLYP-D3(BJ)": 2.39, "CCSD(T)": 2.23}, {"member": "e⁻ + B(SiMe3)Cl2 → BCl2⁻ + SiMe3 (X = SiMe3, trimethylsilyl)", "ωB97M-V": 2.52, "PBE0-D3(BJ)": 2.53, "r²SCAN-D4": 2.42, "B2GP-PLYP-D3(BJ)": 2.58, "CCSD(T)": 2.43}, {"member": "e⁻ + B(SiCl3)Cl2 → BCl2⁻ + SiCl3 (X = SiCl3, trichlorosilyl)", "ωB97M-V": 2.39, "PBE0-D3(BJ)": 2.43, "r²SCAN-D4": 2.31, "B2GP-PLYP-D3(BJ)": 2.48, "CCSD(T)": 2.34}, {"member": "e⁻ + B(GeH3)Cl2 → BCl2⁻ + GeH3 (X = GeH3, germyl)", "ωB97M-V": 2.06, "PBE0-D3(BJ)": 2.21, "r²SCAN-D4": 2.12, "B2GP-PLYP-D3(BJ)": 2.24, "CCSD(T)": 2.05}, {"member": "e⁻ + BFCl2 → BCl2⁻ + F (X = F)", "ωB97M-V": 5.74, "PBE0-D3(BJ)": 5.74, "r²SCAN-D4": 5.83, "B2GP-PLYP-D3(BJ)": 5.81, "CCSD(T)": 5.66}, {"member": "e⁻ + BCl3 → BCl2⁻ + Cl (X = Cl)", "ωB97M-V": 3.74, "PBE0-D3(BJ)": 3.85, "r²SCAN-D4": 3.85, "B2GP-PLYP-D3(BJ)": 3.78, "CCSD(T)": 3.61}, {"member": "e⁻ + BCl2Br → BCl2⁻ + Br (X = Br)", "ωB97M-V": 2.85, "PBE0-D3(BJ)": 3.07, "r²SCAN-D4": 3.08, "B2GP-PLYP-D3(BJ)": 2.99, "CCSD(T)": 2.8}, {"member": "e⁻ + BCl2I → BCl2⁻ + I (X = I)", "ωB97M-V": 1.98, "PBE0-D3(BJ)": 2.24, "r²SCAN-D4": 2.2, "B2GP-PLYP-D3(BJ)": 2.16, "CCSD(T)": 1.93}, {"member": "e⁻ + BCl2(NCO) → BCl2⁻ + NCO (X = NCO, isocyanato)", "ωB97M-V": 4.32, "PBE0-D3(BJ)": 4.46, "r²SCAN-D4": 4.36, "B2GP-PLYP-D3(BJ)": 4.53, "CCSD(T)": 4.24}, {"member": "e⁻ + BCl2(NH2) → BCl2⁻ + NH2 (X = NH2, amido)", "ωB97M-V": 4.44, "PBE0-D3(BJ)": 4.48, "r²SCAN-D4": 4.36, "B2GP-PLYP-D3(BJ)": 4.5, "CCSD(T)": 4.32}, {"member": "e⁻ + BCl2(NHMe) → BCl2⁻ + NHMe (X = NHMe, methylamido)", "ωB97M-V": 4.25, "PBE0-D3(BJ)": 4.28, "r²SCAN-D4": 4.14, "B2GP-PLYP-D3(BJ)": 4.34, "CCSD(T)": 4.18}, {"member": "e⁻ + BCl2(NHtBu) → BCl2⁻ + NHtBu (X = NHtBu, tert-butylamido)", "ωB97M-V": 4.22, "PBE0-D3(BJ)": 4.24, "r²SCAN-D4": 4.09, "B2GP-PLYP-D3(BJ)": 4.32, "CCSD(T)": 4.14}, {"member": "e⁻ + BCl2(NMe2) → BCl2⁻ + NMe2 (X = NMe2, dimethylamido)", "ωB97M-V": 4.0, "PBE0-D3(BJ)": 4.02, "r²SCAN-D4": 3.87, "B2GP-PLYP-D3(BJ)": 4.12, "CCSD(T)": 3.97}, {"member": "e⁻ + BCl2(NEtMe) → BCl2⁻ + NEtMe (X = NEtMe, ethylmethylamido)", "ωB97M-V": 3.97, "PBE0-D3(BJ)": 3.99, "r²SCAN-D4": 3.84, "B2GP-PLYP-D3(BJ)": 4.09, "CCSD(T)": 3.96}, {"member": "e⁻ + BCl2(NEt2) → BCl2⁻ + NEt2 (X = NEt2, diethylamido)", "ωB97M-V": 3.99, "PBE0-D3(BJ)": 4.0, "r²SCAN-D4": 3.85, "B2GP-PLYP-D3(BJ)": 4.12, "CCSD(T)": 3.98}, {"member": "e⁻ + BCl2(NiPr2) → BCl2⁻ + NiPr2 (X = NiPr2, diisopropylamido)", "ωB97M-V": 3.87, "PBE0-D3(BJ)": 3.88, "r²SCAN-D4": 3.7, "B2GP-PLYP-D3(BJ)": 3.98}, {"member": "e⁻ + BCl2(NC4H8) → BCl2⁻ + NC4H8 (X = NC4H8, pyrrolidino)", "ωB97M-V": 4.04, "PBE0-D3(BJ)": 4.05, "r²SCAN-D4": 3.9, "B2GP-PLYP-D3(BJ)": 4.17, "CCSD(T)": 4.01}, {"member": "e⁻ + BCl2(NSi2H6) → BCl2⁻ + NSi2H6 (X = NSi2H6, disilylamido)", "ωB97M-V": 4.48, "PBE0-D3(BJ)": 4.5, "r²SCAN-D4": 4.32, "B2GP-PLYP-D3(BJ)": 4.63, "CCSD(T)": 4.45}, {"member": "e⁻ + BCl2(hmds) → BCl2⁻ + hmds (X = hmds, bis(trimethylsilyl)amido)", "ωB97M-V": 4.3, "PBE0-D3(BJ)": 4.3, "r²SCAN-D4": 4.12, "B2GP-PLYP-D3(BJ)": 4.44}, {"member": "e⁻ + BCl2(OH) → BCl2⁻ + OH (X = OH, hydroxo)", "ωB97M-V": 4.94, "PBE0-D3(BJ)": 4.96, "r²SCAN-D4": 4.94, "B2GP-PLYP-D3(BJ)": 5.01, "CCSD(T)": 4.86}, {"member": "e⁻ + BCl2(OMe) → BCl2⁻ + OCH3 (X = OMe, methoxo)", "ωB97M-V": 4.43, "PBE0-D3(BJ)": 4.41, "r²SCAN-D4": 4.35, "B2GP-PLYP-D3(BJ)": 4.57, "CCSD(T)": 4.43}, {"member": "e⁻ + BCl2(OEt) → BCl2⁻ + OEt (X = OEt, ethoxo)", "note": "OEt keeps 1 imaginary mode, of up to 64i cm⁻¹, which pushing the atoms that way didn't remove.", "ωB97M-V": 4.42, "PBE0-D3(BJ)": 4.4, "r²SCAN-D4": 4.34, "B2GP-PLYP-D3(BJ)": 4.58, "CCSD(T)": 4.44}, {"member": "e⁻ + BCl2(OiPr) → BCl2⁻ + OiPr (X = OiPr, isopropoxo)", "ωB97M-V": 4.53, "PBE0-D3(BJ)": 4.51, "r²SCAN-D4": 4.45, "B2GP-PLYP-D3(BJ)": 4.68, "CCSD(T)": 4.53}, {"member": "e⁻ + BCl2(OtBu) → BCl2⁻ + OtBu (X = OtBu, tert-butoxo)", "ωB97M-V": 4.46, "PBE0-D3(BJ)": 4.44, "r²SCAN-D4": 4.37, "B2GP-PLYP-D3(BJ)": 4.61, "CCSD(T)": 4.45}, {"member": "e⁻ + BCl2(OPh) → BCl2⁻ + OPh (X = OPh, phenoxo)", "note": "In the reference determinant of B2GP-PLYP-D3(BJ), OPh is a mixture of spins (⟨S²⟩ is 0.97, against 0.75 for a pure doublet), which makes B2GP-PLYP-D3(BJ) less sure.", "ωB97M-V": 3.57, "PBE0-D3(BJ)": 3.57, "r²SCAN-D4": 3.49, "B2GP-PLYP-D3(BJ)": 3.86, "CCSD(T)": 3.57}, {"member": "e⁻ + BCl2(OSiH3) → BCl2⁻ + SiH3O (X = OSiH3, siloxo)", "ωB97M-V": 5.03, "PBE0-D3(BJ)": 5.03, "r²SCAN-D4": 4.96, "B2GP-PLYP-D3(BJ)": 5.2, "CCSD(T)": 5.02}, {"member": "e⁻ + BCl2(OSiMe3) → BCl2⁻ + OSiMe3 (X = OSiMe3, trimethylsiloxo)", "ωB97M-V": 5.14, "PBE0-D3(BJ)": 5.13, "r²SCAN-D4": 5.06, "B2GP-PLYP-D3(BJ)": 5.31, "CCSD(T)": 5.13}, {"member": "e⁻ + BCl2(SMe) → BCl2⁻ + SMe (X = SMe, methanethiolato)", "ωB97M-V": 3.06, "PBE0-D3(BJ)": 3.18, "r²SCAN-D4": 3.13, "B2GP-PLYP-D3(BJ)": 3.16, "CCSD(T)": 3.0}, {"member": "e⁻ + BCl2(StBu) → BCl2⁻ + StBu (X = StBu, tert-butanethiolato)", "ωB97M-V": 3.04, "PBE0-D3(BJ)": 3.16, "r²SCAN-D4": 3.1, "B2GP-PLYP-D3(BJ)": 3.15, "CCSD(T)": 2.98}, {"member": "e⁻ + BCl2(O2CH) → BCl2⁻ + O2CH (X = O2CH, formato)", "ωB97M-V": 4.28, "PBE0-D3(BJ)": 4.19, "r²SCAN-D4": 4.01, "B2GP-PLYP-D3(BJ)": 4.47, "CCSD(T)": 4.27}, {"member": "e⁻ + BCl2(acac) → BCl2⁻ + acac (X = acac, acetylacetonato)", "ωB97M-V": 4.41, "PBE0-D3(BJ)": 4.48, "r²SCAN-D4": 4.4, "B2GP-PLYP-D3(BJ)": 4.56, "CCSD(T)": 4.31}, {"member": "e⁻ + BCl2(hfac) → BCl2⁻ + hfac (X = hfac, hexafluoroacetylacetonato)", "ωB97M-V": 4.13, "PBE0-D3(BJ)": 4.23, "r²SCAN-D4": 4.17, "B2GP-PLYP-D3(BJ)": 4.36}, {"member": "e⁻ + BCl2(Me-amd) → BCl2⁻ + Me-amd (X = Me-amd, N,N'-dimethylacetamidinato)", "ωB97M-V": 3.98, "PBE0-D3(BJ)": 4.08, "r²SCAN-D4": 3.84, "B2GP-PLYP-D3(BJ)": 4.18, "CCSD(T)": 3.92}, {"member": "e⁻ + BCl2(iPr-amd) → BCl2⁻ + iPr-amd (X = iPr-amd, N,N'-diisopropylacetamidinato)", "ωB97M-V": 4.08, "PBE0-D3(BJ)": 4.15, "r²SCAN-D4": 3.9, "B2GP-PLYP-D3(BJ)": 4.26}, {"member": "e⁻ + BCl2(dmae) → BCl2⁻ + dmae (X = dmae, 2-dimethylaminoethoxo)", "ωB97M-V": 5.01, "PBE0-D3(BJ)": 4.89, "r²SCAN-D4": 4.66, "B2GP-PLYP-D3(BJ)": 5.19, "CCSD(T)": 5.08}, {"member": "e⁻ + BCl2(dmp) → BCl2⁻ + dmp (X = dmp, 3-dimethylaminopropyl)", "ωB97M-V": 4.07, "PBE0-D3(BJ)": 4.08, "r²SCAN-D4": 3.85, "B2GP-PLYP-D3(BJ)": 4.12, "CCSD(T)": 4.06}], "agreement": {"margin": 0.05, "all methods": {"on_each_member's_sign": {"agree": 49, "disagree": 0}, "on_each_pair's_order": {"agree": 1067, "disagree": 22, "too_close_to_tell": 87}}, "PBE0-D3(BJ) against ωB97M-V": {"on_each_member's_sign": {"agree": 49, "disagree": 0}, "on_each_pair's_order": {"agree": 1104, "disagree": 3, "too_close_to_tell": 69}, "mean_difference": 0.0373, "mean_absolute_difference_as_percent_of_the_mean_size": 1.5, "mean_absolute_difference_in_changes_between_members_as_percent_of_their_mean_size": 7.1}, "r²SCAN-D4 against ωB97M-V": {"on_each_member's_sign": {"agree": 49, "disagree": 0}, "on_each_pair's_order": {"agree": 1082, "disagree": 10, "too_close_to_tell": 84}, "mean_difference": -0.0802, "mean_absolute_difference_as_percent_of_the_mean_size": 3.2, "mean_absolute_difference_in_changes_between_members_as_percent_of_their_mean_size": 11.7}, "B2GP-PLYP-D3(BJ) against ωB97M-V": {"on_each_member's_sign": {"agree": 49, "disagree": 0}, "on_each_pair's_order": {"agree": 1107, "disagree": 3, "too_close_to_tell": 66}, "mean_difference": 0.122, "mean_absolute_difference_as_percent_of_the_mean_size": 3.3, "mean_absolute_difference_in_changes_between_members_as_percent_of_their_mean_size": 6.7}, "CCSD(T) against ωB97M-V": {"on_each_member's_sign": {"agree": 45, "disagree": 0}, "on_each_pair's_order": {"agree": 939, "disagree": 0, "too_close_to_tell": 51}, "mean_difference": -0.0507, "mean_absolute_difference_as_percent_of_the_mean_size": 1.5, "mean_absolute_difference_in_changes_between_members_as_percent_of_their_mean_size": 4.7}}}]}